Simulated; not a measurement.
{"formula": "Nb2Co3Zn", "space_group": "P6_3/mmc", "property": "plasma frequency and Fermi velocity", "method": {"name": "r²SCAN", "program": "The DFT code and BoltzTraP2 26.3.1", "known_error": "In our tests on 28 metals, its plasma frequencies missed the measured ones by 13% in the median and were mostly too high, most of all in the magnets Fe and FeSn, at 1.7 and 2.6 times the measured."}, "notes": ["BoltzTraP2 interpolated the bands from 280 irreducible k-points. The sums over the Fermi surface are at 300 K, without spin–orbit coupling. The plasma frequency is Drude's, unscreened. All electrons are taken to have one mean free path λ, which isn't calculated. Correlations that make electrons heavier are left out.", "These are the figures of the magnetic order that is given, and can change much with that order.", "The remaining notes are on the crystal's structure and ground state.", "r²SCAN puts the magnetic metals Cr, Fe and Co too low in energy beside many of their compounds, so one that has been made can seem unstable, most of all where that element is among its competing phases.", "r²SCAN can give a metal moments that are too large, or that the real one lacks, and can choose the wrong order."], "values": {"plasma_frequency_eV": 3.02, "rms_fermi_velocity_1e5_m_per_s": 2.25, "resistivity_times_mean_free_path_1e-16_ohm_m2": 13.7, "lowest_plasma_frequency_eV": 2.97, "highest_plasma_frequency_eV": 3.13, "resistivity_times_mean_free_path_along_best_axis_1e-16_ohm_m2": 13.0, "resistivity_times_mean_free_path_along_worst_axis_1e-16_ohm_m2": 15.5, "spin_polarisation_of_current_percent": 25}, "structure": {"cell": {"a": 4.815, "c": 8.112}, "sites": [["Nb", "4f", "1/3", "2/3", 0.068], ["Co", "6h", 0.8283, 0.6566, 0.25], ["Zn", "2a", 0, 0, 0]], "relaxed_in": "r²SCAN", "starting_structure": "a calculated one from the Alexandria database"}, "ground_state": {"method": "r²SCAN", "program": "dft", "energy_above_hull_meV_per_atom": 68, "magnetic_order": "ferromagnetic"}, "notes_on_the_results": {"notes": ["The plasma frequency is 2.97 eV in the ab plane and 3.13 along c, with a root mean square of 3.02.", "The resistivity times λ is 13.0 × 10⁻¹⁶ Ω m² in the ab plane and 15.5 along c, with a harmonic mean of 13.7.", "The mean plasma frequency is 2.39 eV for the majority spin and 1.85 eV for the minority spin, which add in squares. In these sums the two spins have 0.38 and 0.56 states per eV and atom, with root-mean-square velocities of 2.79 and 1.79 × 10⁵ m/s. With one relaxation time, the current's spin polarisation is 25%, in favour of the majority spin."]}, "run_times": {"this_property": ["r²SCAN single point with band energies, 5 runs (12 atoms, 600 k-points, spin-polarised): from 15 s (bands at 120 k-points) to 49 s (bands at 320 k-points) on 16 vCPUs, summing to 2.2 min.", "BoltzTraP2, band interpolation and Boltzmann transport, 3 runs (12 atoms): from 6 s (23 bands, 56 irreducible k-points) to 7 s (22 bands, 280 irreducible k-points) on 4 vCPUs (Intel Xeon), summing to 20 s.", "Together these used 37 vCPU-minutes."]}}